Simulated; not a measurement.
{"formula": "Sr3Au2", "space_group": "R-3", "property": "phonon spectrum", "method": {"name": "harmonic phonons by finite displacements in r²SCAN", "program": "The DFT code for the forces and phonopy 4.13 for the interpolation, with our own scripts for the force constants and sums", "known_error": "In our tests on crystals that r²SCAN makes metals without moments, the entropy at 298 K was typically 2% from the measured one and at worst 13% too low (13 crystals), the highest optical frequency at Γ, without any longitudinal shift, typically 4% and at worst 14% (14), and the zone's boundary wasn't tested."}, "notes": ["The force constants are from frozen waves at 4 distinct wavevectors, on a superlattice that is at least 16 Å across. The softest waves were calculated again with more k-points.", "The electrons are smeared by 0.15 eV, which weakens any anomaly that comes from the Fermi surface.", "The sums over the modes are given whether or not the crystal survives to each temperature, and leave out anharmonicity, thermal expansion and the electrons' part.", "The k-points can move a metal's low modes far: in our tests a denser mesh raised one by half in one metal, and made a large imaginary one real in another.", "An instability that the Fermi surface causes between the calculated wavevectors could be missed, as could a weak one to a uniform strain.", "The Debye temperature is that of a Debye spectrum with the same mean frequency, and can lie far from the usual one, which rests on the sound waves.", "The dispersion's lines are in the reciprocal axes of the conventional cell, and run from Γ up to the wave that doubles the primitive cell. A point with * is interpolated, which is least sure for the lowest branches, and can make a real mode imaginary.", "Wavevectors q are in the reciprocal axes of the conventional cell.", "The values leave out spin–orbit coupling."], "structure": {"cell": {"a": 9.653, "c": 18.552}, "sites": [["Sr", "3a", 0, 0, 0], ["Sr", "6c", 0, 0, 0.2006], ["Sr", "18f", 0.0115, 0.2624, 0.5931], ["Au", "18f", 0.0239, 0.6115, 0.5673]], "relaxed_in": "r²SCAN", "starting_structure": "a measured one from the Crystallography Open Database"}, "values": {"has_imaginary_modes": false, "highest_frequency_cm-1": 134, "optical_frequencies_at_gamma_cm-1": [36, 36, 37, 42, 43, 43, 49, 49, 55, 55, 56, 57, 57, 62, 65, 73, 73, 73, 76, 76, 82, 85, 85, 85, 86, 86, 88, 88, 89, 95, 98, 100, 104, 104, 112, 115, 115, 126, 126, 129, 129, 132], "frequencies_at_zone_boundary_cm-1": {"q = (1/2, 0, 1/2)": [21, 26, 29, 34, 37, 38, 41, 42, 45, 50, 52, 54, 54, 55, 56, 58, 61, 61, 63, 69, 73, 75, 76, 78, 79, 82, 83, 86, 88, 90, 91, 94, 97, 100, 102, 105, 108, 112, 116, 121, 122, 123, 124, 127, 134], "q = (0, 1/2, 1)": [24, 31, 31, 33, 35, 36, 43, 43, 45, 46, 48, 51, 53, 54, 56, 59, 60, 61, 68, 70, 75, 76, 77, 78, 81, 85, 86, 87, 87, 89, 92, 96, 98, 98, 100, 104, 108, 108, 117, 121, 122, 123, 125, 127, 132], "q = (0, 0, 3/2)": [26, 26, 31, 31, 34, 38, 42, 42, 46, 46, 50, 50, 50, 50, 50, 55, 60, 66, 66, 68, 72, 81, 82, 82, 85, 85, 87, 87, 87, 94, 96, 96, 96, 101, 101, 107, 108, 108, 114, 114, 121, 121, 129, 129, 130]}, "dispersion_cm-1": {"(ζ, 0, 0)": {"ζ = 0": [0, 0, 0, 36, 36, 37, 42, 43, 43, 49, 49, 55, 55, 56, 57, 57, 62, 65, 73, 73, 73, 76, 76, 82, 85, 85, 85, 86, 86, 88, 88, 89, 95, 98, 100, 104, 104, 112, 115, 115, 126, 126, 129, 129, 132], "ζ = 3/4*": [24, 25, 30, 34, 35, 38, 42, 44, 45, 49, 50, 50, 52, 53, 53, 56, 61, 62, 67, 70, 72, 77, 78, 79, 83, 83, 86, 89, 90, 91, 92, 94, 96, 99, 102, 105, 108, 110, 115, 118, 122, 122, 128, 128, 132], "ζ = 3/2": [24, 31, 31, 33, 35, 36, 43, 43, 45, 46, 48, 51, 53, 54, 56, 59, 60, 61, 68, 70, 75, 76, 77, 78, 81, 85, 86, 87, 87, 89, 92, 96, 98, 98, 100, 104, 108, 108, 117, 121, 122, 123, 125, 127, 132]}, "(ζ, ζ, 0)": {"ζ = 0": [0, 0, 0, 36, 36, 37, 42, 43, 43, 49, 49, 55, 55, 56, 57, 57, 62, 65, 73, 73, 73, 76, 76, 82, 85, 85, 85, 86, 86, 88, 88, 89, 95, 98, 100, 104, 104, 112, 115, 115, 126, 126, 129, 129, 132], "ζ = 1/3*": [24, 28, 32, 32, 35, 36, 41, 44, 45, 49, 50, 52, 54, 56, 57, 58, 59, 60, 67, 68, 73, 76, 77, 78, 81, 84, 84, 87, 87, 90, 93, 95, 96, 97, 100, 106, 108, 111, 118, 119, 122, 124, 125, 127, 133], "ζ = 1/2": [24, 31, 31, 33, 35, 36, 43, 43, 45, 46, 48, 51, 53, 54, 56, 59, 60, 61, 68, 70, 75, 76, 77, 78, 81, 85, 86, 87, 87, 89, 92, 96, 98, 98, 100, 104, 108, 108, 117, 121, 122, 123, 125, 127, 132]}, "(0, 0, ζ)": {"ζ = 0": [0, 0, 0, 36, 36, 37, 42, 43, 43, 49, 49, 55, 55, 56, 57, 57, 62, 65, 73, 73, 73, 76, 76, 82, 85, 85, 85, 86, 86, 88, 88, 89, 95, 98, 100, 104, 104, 112, 115, 115, 126, 126, 129, 129, 132], "ζ = 3/4*": [17, 17, 31, 34, 34, 39, 43, 43, 43, 49, 49, 51, 51, 55, 55, 55, 61, 67, 67, 67, 72, 81, 81, 82, 82, 82, 85, 87, 87, 89, 94, 94, 96, 99, 105, 106, 106, 108, 114, 114, 122, 122, 130, 130, 131], "ζ = 3/2": [26, 26, 31, 31, 34, 38, 42, 42, 46, 46, 50, 50, 50, 50, 50, 55, 60, 66, 66, 68, 72, 81, 82, 82, 85, 85, 87, 87, 87, 94, 96, 96, 96, 101, 101, 107, 108, 108, 114, 114, 121, 121, 129, 129, 130]}}, "density_of_states": {"bin_width_cm-1": 10, "percent_of_modes": [0, 1, 4, 8, 10, 13, 7, 9, 12, 11, 6, 5, 9, 2]}, "mean_frequency_cm-1": 76, "mean_frequency_by_element_cm-1": {"Sr": 92, "Au": 52}, "debye_temperature_of_the_mean_frequency_K": 146, "widest_gap_cm-1": 0, "zero_point_energy_meV_per_atom": 14.2, "vibrational_free_energy_meV_per_atom": {"50 K": 12, "100 K": 1, "200 K": -35, "298 K": -84, "600 K": -278, "1000 K": -596}, "vibrational_entropy_J_per_K_mol_atoms": {"50 K": 12.6, "100 K": 26.4, "200 K": 42.7, "298 K": 52.5, "600 K": 69.8, "1000 K": 82.5}, "isochoric_heat_capacity_J_per_K_mol_atoms": {"50 K": 16.8, "100 K": 22.3, "200 K": 24.2, "298 K": 24.6, "600 K": 24.9, "1000 K": 24.9}, "isochoric_specific_heat_at_298_K_J_per_g_K": 0.187, "mean_on_site_force_constant_N_per_m": {"Sr": 47, "Au": 36}, "rms_displacement_along_one_axis_at_298_K_Å": {"Sr": 0.134, "Au": 0.148}, "rms_displacement_along_one_axis_at_0_K_Å": {"Sr": 0.049, "Au": 0.044}, "rms_displacement_by_axis_at_298_K_Å": {"Sr": {"c": 0.134, "perpendicular to c": 0.134}, "Au": {"c": 0.146, "perpendicular to c": 0.149}}}, "ground_state": {"method": "r²SCAN", "program": "dft", "energy_above_hull_meV_per_atom": 0, "magnetic_order": "none"}, "notes_on_the_results": {"notes": ["The zone's boundary is listed only where a wave doubles the cell. The softest mode there has 68% of its kinetic energy on Au and 32% on Sr.", "The spectrum has no gap wider than 6 cm⁻¹."]}, "run_times": {"this_property": ["r²SCAN single point, 98 runs: from 13 s (15 atoms, 6×6×6 k-mesh) to 12 min (30 atoms, 256 k-points) on 16 vCPUs, summing to 4.9 h.", "phonopy, phonon spectrum and thermal properties from given force constants (15 atoms): 2 s on 4 vCPUs (AMD EPYC).", "phonopy, phonon density of states from given force constants (15 atoms): 2 s on 4 vCPUs (AMD EPYC).", "phonopy, phonon dispersion from given force constants (15 atoms): 1 s on 4 vCPUs (AMD EPYC).", "Together these used 79 vCPU-hours."]}}